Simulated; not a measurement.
{"formula": "Ta3NiC", "space_group": "Cmcm", "property": "Bader charges", "method": {"name": "r²SCAN, with Bader's analysis of the density", "program": "our DFT code", "known_error": "In our tests on over 100 crystals, our DFT code's and VASP's mean charges of an element differed by 0.01 e in the median, and by about 0.3 e at most, in perchlorates, where our DFT code's match a calculation with all the electrons."}, "notes": ["A Bader charge is not an oxidation state: in a salt it's usually smaller, and in an alloy it also counts how the atoms share the space.", "Our own script averages the atoms' charges, and gives any maximum of the density on a bond between two like atoms of a non-metal or metalloid to those atoms.", "Electrons between the atoms, as in an electride, count as an atom's unless the density has a maximum there.", "The values leave out spin–orbit coupling."], "values": {"mean_charges_e": {"Ta": 1.19, "Ni": -1.47, "C": -2.1}, "mean_basin_volumes_Å3": {"Ta": 14.2, "Ni": 16.0, "C": 11.2}}, "structure": {"cell": {"a": 3.179, "b": 10.482, "c": 8.379}, "sites": [["Ta", "4c", 0, 0.0582, 0.25], ["Ta", "8f", 0, 0.3659, 0.0562], ["Ni", "4c", 0, 0.7462, 0.25], ["C", "4a", 0, 0, 0]], "relaxed_in": "r²SCAN", "starting_structure": "a calculated one from the Alexandria database"}, "ground_state": {"method": "r²SCAN", "program": "our DFT code", "energy_above_hull_meV_per_atom": 58, "magnetic_order": "none"}, "run_times": {"this_property": ["Our DFT code, r²SCAN single point with Bader charges (10 atoms, 648 k-points): 97 s on 4 vCPUs (Intel Xeon)."]}}